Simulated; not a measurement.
{"fragment": "Ru", "formula": "Ru", "covered_by": "C*, 4 in the cell, or 3.9 a nm²", "face": "Ru(0001)", "about": "Part of a network of reactions for the thermal atomic layer deposition of Ru on itself. The slab was cut from the crystal at rev-vdW-DF2's lattice (a = 2.711, c = 4.276 Å), and is 6.4 Å thick, with its lowest 50% of atoms held. In rev-vdW-DF2's tests of this slab with Cl, CO and an adatom, a finer k-mesh than the energies' moved an energy of adsorption by up to 0.01 eV (0.5%), a wider cell (where the site was the same) by 0.01 eV (0.6%), and more held layers by 0.07 eV (3.3%), where the percentages are of those energies' mean size.", "method": "Plane-wave PAW DFT in our DFT code. rev-vdW-DF2 made the structures and vibrations, from starts that learned potentials proposed, and r²SCAN+rVV10, optB88-vdW and RPBE are single points on those structures. optB88-vdW is close kin to rev-vdW-DF2, so their agreement shows little. RPBE has no dispersion, so it binds large fragments too weakly, to the slab and to each other. A star marks what is adsorbed. Energies are electronic, with no zero-point energy unless they say so. PET-MAD ran with D3 dispersion. The slab is Ru64, with its lowest 32 atoms held, in a cell of 1.02 nm² by 22.5 Å, with a dipole correction. Its k-mesh is 2×2 shifted for structures and 3×3 shifted for energies, which are extrapolated from a Gaussian smearing of 0.2 eV. Each energy had a search for lower electronic states. rev-vdW-DF2's also tested for a magnet, and the other methods have spin only where it found one. In a bond or a structure the slab's atoms are marked (s) and the layer's (l), and z is from the slab's highest atom under the layer alone. Atoms count as bonded within 1.22 times the sum of their covalent radii plus 0.1 Å, and hollows of different stacking aren't told apart. Wavenumbers are with the slab held still, so by the reduced mass the stretch of a bond to one of its atoms is too low, by up to about half where that atom is much the lighter. The layer is held still too, so the stretch of a heavy atom's bond to one of its light atoms can be several times too low. The layer's copies are spectators, and whatever the equation names is added to them. Every structure has that same count, which stay whole on the slab but are arranged anew, and its energy is taken against the layer alone, as its own search arranged it, which needn't be the lowest way. What is added can squeeze the spectators into the rest of a small cell, which can cost more than on a wide face at this coverage. Only a metal atom that is added, bare or in a complex, may bond to spectators, and not if one of its ligands is their like. Any other bond to one counts as another species, and so as another step. Whether such a layer would form, or last at a process's temperature, isn't tested here.", "the_layer_alone_in_rev-vdW-DF2": {"copies_by_their_bonds": {"C to 3 Ru": 4}}, "known_errors": ["Against 9 binding energies of H, O and small molecules on Ru, Rh and Ir, derived from measurements, the mean absolute error was 0.33 eV (29% of the mean size) in rev-vdW-DF2, 0.49 (43%) in r²SCAN+rVV10, 0.33 (29%) in optB88-vdW and 0.29 (25%) in RPBE. In rev-vdW-DF2, all of them were too strong. RPBE's error is mostly that of NH₃ and two alkanes, which it binds too weakly or not at all. In rev-vdW-DF2, 7 differences between them of over 0.2 eV (0.61 on average) were 25% off, and 100% had the right sign. So rev-vdW-DF2 missed our pass mark (0.2 eV and 25%, with differences under 50% off and 85% right in sign). Trends between faces are barely tested. No measured case had a halogen, a precursor or a large ligand, or was on Mo or a compound.", "That check is of clean faces. Among spectators only two values were checked, water's binding among O on Ru and CO's barrier to burning among O on Rh (with 0.44 of a layer, against the measured 0.5), and the mean absolute error was 0.18 eV (20% of the mean size) in rev-vdW-DF2, 0.33 (37%) in r²SCAN+rVV10, 0.18 (21%) in optB88-vdW and 0.27 (30%) in RPBE. These are too few for a pass.", "A lower arrangement may exist. A fragment that is no step's reactant has seldom had such a start.", "Of 161 random states and tops on covered faces, a search twice as long from another seed found one lower by over 0.1 eV for 29 (18%), by 1.12 eV at most, and only a higher one for 25. It found one for 1 of the 2 that had none.", "In 14 random cases with no spin in the narrower cells, VASP's r²SCAN+rVV10 gave the saddles' heights over their two ends within 0.008 eV of this program's on average (1.0% of their mean size), and 0.04 eV at worst."], "search": "The learned potential PET-MAD relaxed 72 starts, and then 32 changes to the lowest. Another learned potential relaxed the lowest again. DFT relaxed 4 of the proposed structures.", "reaction": "Ru(solid) → Ru*", "its_energy_eV": {"covered": {"rev-vdW-DF2": 1.5, "r²SCAN+rVV10": 1.64, "optB88-vdW": 1.43, "RPBE": 1.3, "range": "0.34 eV, 23% of their mean size (0.21 eV without RPBE)", "signs": "agree"}, "clean": {"rev-vdW-DF2": 1.34, "r²SCAN+rVV10": 1.37, "optB88-vdW": 1.26, "RPBE": 1.24}}, "rise_from_the_clean_face_eV": {"rev-vdW-DF2": 0.16, "r²SCAN+rVV10": 0.26, "optB88-vdW": 0.17, "RPBE": 0.07, "range": "0.19 eV, 115% of their mean size (0.10 eV without RPBE)", "signs": "agree"}, "in_rev-vdW-DF2": {"bonded": "Ru to 3 Ru; Ru to a spectator's C", "bonded_on_the_clean_face": "Ru to 3 Ru", "bonds_to_the_slab_Å": {"Ru1–Ru(s)": [2.47, 2.57, 2.78]}, "bader_charge_e": 0.25, "work_function_eV": {"the_layer_alone": 5.69, "with_it": 5.04}, "wavenumbers_cm-1": "52 133 245", "to_the_nearest_spectators_Å": ["Ru1–C(l) 1.88", "Ru1–C(l) 4.01", "Ru1–C(l) 4.48"], "structure_Å": "Ru1 0.00 0.00 2.02; Ru(s) 1.62 0.93 -0.04; Ru(s) -1.20 0.94 -0.05; Ru(s) 0.30 -1.38 -0.01; C(l) 0.24 1.68 1.22; C(l) -2.50 -2.98 1.02; C(l) 4.32 -0.61 1.02"}, "run_times": ["a search for a fragment's layers with the learned potential PET-MAD (84 atoms): 787 s on 16 vCPUs (AMD EPYC).", "anneals by molecular dynamics, and relaxations with a learned potential, and not DFT (68 atoms): 75 s on one shared H100.", "relaxations with a learned potential, and not DFT, 2 runs (68 to 69 atoms): 1 to 2 s each on one shared H100.", "rev-vdW-DF2 relaxation of a slab in our DFT code, 9 runs (68 to 69 atoms): 25 to 299 s each on 16 vCPUs (AMD EPYC, Intel Xeon).", "rev-vdW-DF2 single point on a slab in our DFT code, with a search for lower electronic states, 3 runs (68 to 69 atoms): 25 to 353 s each on 16 vCPUs (AMD EPYC).", "a search for a fragment's poses with the learned potential PET-MAD (65 atoms): 34 s on 16 vCPUs (AMD EPYC).", "a search for a fragment's poses among spectators with the learned potential PET-MAD (69 atoms): 181 s on 16 vCPUs (AMD EPYC).", "r²SCAN+rVV10 single point on a slab in our DFT code, with a search for lower electronic states, 2 runs (68 to 69 atoms): 135 to 438 s each on 16 vCPUs (AMD EPYC, Intel Xeon).", "optB88-vdW single point on a slab in our DFT code, with a search for lower electronic states, 2 runs (68 to 69 atoms): 33 to 46 s each on 16 vCPUs (AMD EPYC).", "RPBE single point on a slab in our DFT code, with a search for lower electronic states, 2 runs (68 to 69 atoms): 31 to 60 s each on 16 vCPUs (AMD EPYC, Intel Xeon).", "rev-vdW-DF2 force constants of an adsorbate by finite differences in our DFT code (69 atoms): 67 s on 16 vCPUs (AMD EPYC)."]}